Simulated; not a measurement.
{"formula": "Ge3N4", "space_group": "Fd-3m", "property": "the elastic constants, and the bulk, shear and Young's moduli", "method": {"name": "small strains, starting from the crystal as relaxed in revTPSS", "program": "VASP 6.6.1", "run_in": "revTPSS", "as_run": ["VASP strained the relaxed crystal, in revTPSS."], "in_general": "The cell is strained slightly along each independent direction, its atoms are relaxed, and the elastic constants are read from the stresses, in the ground state's own method and magnetic order. The moduli are Hill's means for a dense polycrystal at 0 K. They say how a perfect crystal gives at first, and nothing of when it yields or breaks. Our DFT code, VASP or ABINIT gives the forces and stresses, and our own scripts fit the constants to them. Outside our DFT code they also relax the atoms, and they correct VASP's stress for its cutoff."}, "notes": ["VASP strained the relaxed crystal, in revTPSS."], "values": {"bulk_modulus_in_GPa": 234, "shear_modulus_in_GPa": 162, "Young's_modulus_in_GPa": 395}, "structure": {"origin_choice": 2, "cell": {"a": 8.266}, "sites": [["Ge", "8a", 0.125, 0.125, 0.125], ["Ge", "16d", 0.5, 0.5, 0.5], ["N", "32e", 0.2582, 0.2582, 0.2582]], "relaxed_in": "revTPSS", "starting_structure": "a calculated one from the Materials Project"}, "notes_on_the_results": {"notes": ["Elastic constants in GPa (atoms relaxed under strains of about 1%): C₁₁ = 374, C₁₂ = 164, C₄₄ = 218.", "A polycrystal, by Hill's mean: bulk modulus 234 GPa, shear modulus 162 GPa, Young's modulus 395 GPa, Poisson's ratio 0.22."]}, "run_times": {"this_calculation": ["The learned potential PET-OMat, finite-difference Hessian to precondition DFT's relaxation, 2 runs (14 atoms): 11 s each on 4 vCPUs (AMD EPYC).", "VASP, revTPSS relaxation in a fixed cell for the elastic constants, 2 runs (14 atoms, 5×5×5 k-mesh, 3 steps): 3.6 to 4.3 min each on 16 vCPUs.", "Together these used 2.2 vCPU-hours."]}}